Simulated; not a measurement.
{"formula": "ZnPt3O6", "space_group": "Cmmm", "property": "large polarons", "method": {"name": "r²SCAN, by Fröhlich's model and Feynman's solution of it, from the band masses, the Born charges and the vibrations at Γ", "program": "dft", "known_error": "In our tests on six simple semiconductors and halides, the electrons' coupling lay within 20% of the value that follows from measurements in five (listed by Devreese, arXiv:cond-mat/0004497) and was half of it in CuCl (whose measured phonon we took from memory), and holes, edges of d or f bands and compounds of Pb, Bi or Po weren't tested."}, "notes": ["Spin–orbit coupling is left out. Where the edge is made of the p, d or f levels of Pt, it can change a mass severalfold, and the other values change with the mass.", "Masses are in electron masses, at the polar phonons' energy from each band edge, and α is the Fröhlich coupling. The model leaves out short-range forces, which can trap a carrier whatever its α.", "Here k is in the reciprocal vectors of the cell that is given.", "The remaining notes are on the crystal's structure and ground state.", "The gap of an oxide of Zn, Cd, In or tetravalent Sn in r²SCAN is often half the real one."], "caution": "Some of these results are doubtful; see the notes after them.", "values": {"electron_frohlich_coupling": null, "electron_polaron_binding_meV": null, "electron_polaron_mass_m_e": null, "hole_frohlich_coupling": 0.96, "hole_polaron_binding_meV": 29, "hole_polaron_mass_m_e": 1.1, "mean_longitudinal_polar_phonon_meV": 31}, "structure": {"cell": {"a": 7.112, "b": 9.937, "c": 3.174}, "sites": [["Zn", "2a", 0, 0, 0], ["Pt", "2b", 0.5, 0, 0], ["Pt", "4f", 0.25, 0.25, 0.5], ["O", "4j", 0, 0.1492, 0.5], ["O", "8p", 0.2109, 0.3722, 0]], "relaxed_in": "r²SCAN", "starting_structure": "a calculated one from the Materials Project"}, "ground_state": {"method": "r²SCAN", "program": "dft", "energy_above_hull_meV_per_atom": 0, "magnetic_order": "none"}, "notes_on_the_results": {"notes": ["ε∞ is 10.91 and ε₀ is 15.6, and 1/ε∞ − 1/ε₀, as a mean over directions, is 0.0284. The longitudinal polar modes that screen most lie between 14 and 84 meV. One mean stands for them only roughly.", "Electrons, at a point near k = (0, 0.56, 0.5): the conductivity mass is 1.7, and α uses ⟨√m⟩² = 1.8. Summed over the polar modes, α is 0.88, and with a mean phonon of 30 meV the length √(ħ/2mω) is 8.3 Å. The polaron is bound by 27.1 meV, and its mass is 2.0. None of these numbers for the electrons counts as a value, since in r²SCAN another valley, or a flat stretch of the band, lies within 0.05 eV of their edge, and the model leaves that out.", "Holes, at the zone-boundary point k = (0, 1, 0.5): the conductivity mass is 0.79, and α uses ⟨√m⟩² = 1.8. Summed over the polar modes, α is 0.96, and with a mean phonon of 30 meV the length √(ħ/2mω) is 8.4 Å. The polaron is bound by 28.7 meV, and its mass is 1.1. With the band's anisotropy, the coupling is taken to add to the polaron's mass as α = 1.66 would in a round band. By direction and band, the masses run from about 0.28 to 15 or more, so one mass stands for them only roughly.", "With so narrow a calculated gap, ε∞ and a light band's mass can be far off, and the polarons' values with them."]}, "run_times": {"this_property": ["r²SCAN DFPT Γ-point phonons, permittivity and Born charges with their ground state (10 atoms, 336 k-points, 1,344-point k-mesh for the field's response in a reduced basis): 8.1 min on 16 vCPUs (AMD EPYC).", "r²SCAN single point with band energies, 8 runs (10 atoms, 240 k-points): from 15 s (bands at 1 k-point) to 29 s (bands at 99 k-points) on 4 vCPUs (Intel Xeon), summing to 2.6 min.", "Together these used 2.3 vCPU-hours."]}}